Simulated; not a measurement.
{"formula": "BiZn2SbO6", "space_group": "R3", "property": "surface energy and band edges", "of": {"face": "(1 0 -1 1)", "terminations": ["half a plane of O, with Bi at 0.65 Å beneath it as cut", "half a plane of O, with Zn at 0.25 Å beneath it as cut"]}, "method": {"name": "r²SCAN on a slab", "program": "dft"}, "notes": ["The cut leaves half of one plane on each side, and a face that ends in a whole plane can have very different values.", "The cut breaks 10.1 Zn–O (1.91 to 2.24 Å), 8.4 Bi–O (2.23 to 2.57 Å) and 1.7 Sb–O (2.00 Å) bonds per nm², for the two new faces together.", "The slab's two sides differ, so its energy and stress are their means, and any pair of numbers is in the order of the terminations.", "The slab is bare and stoichiometric. A learned potential (PET-OMat) chose its cut.", "The values leave out spin–orbit coupling.", "The remaining notes are on the crystal's structure and ground state.", "With spin–orbit coupling a gap in r²SCAN is usually too narrow, so it needn't be nearer the real one than the gap without."], "caution": "Some of these results are doubtful; see the notes after them.", "values": {"mean_surface_energy_J_per_m2": null, "ionisation_energy_eV": null, "electron_affinity_eV": null}, "structure": {"cell": {"a": 5.329, "c": 16.085}, "sites": [["Bi", "3a", 0, 0, 0], ["Zn", "3a", 0, 0, 0.2034], ["Zn", "3a", 0, 0, 0.79], ["Sb", "3a", 0, 0, 0.5177], ["O", "9b", 0.0012, 0.6907, 0.5876], ["O", "9b", 0.0294, 0.3424, 0.1171]], "relaxed_in": "r²SCAN", "starting_structure": "a calculated one from the Alexandria database", "slab": {"atoms": 100, "thickness_A": 22.2, "surface_cell": {"a": 6.18, "b": 9.75, "gamma": 99.4}}}, "ground_state": {"method": "r²SCAN", "program": "dft", "energy_above_hull_meV_per_atom": 60, "magnetic_order": "none"}, "notes_on_the_results": {"notes": ["As cut, the slab has an electric field inside, from a polar cut or from charge that passes between its sides, and it wasn't relaxed. Another termination of this face needn't have one. Such a field tilts a slab's levels, and makes its energy depend on its thickness. So its figures are unreliable, and none is given as a value.", "The remaining notes are on the crystal's structure and ground state.", "Without spin–orbit coupling, a wide gap in r²SCAN of an oxide of Bi is typically within about 10% of the measured edge of absorption."], "on_the_method": {"known_error": "None applies, since it gives no value."}}, "run_times": {"this_property": ["The learned potential PET-OMat, first guess at the structure, which DFT may not use (10 atoms): 11 s on 4 vCPUs (Intel Xeon).", "The learned potential PET-OMat, screening and relaxations of candidate slabs, 6 runs (at most 128 atoms): from 1.8 min (1 face) to 12 min (13 faces) on 16 vCPUs, summing to 25 min.", "r²SCAN single point, 23 runs: from 8 s (20 atoms, 72 k-points) to 5.4 min (120 atoms, 42 k-points, cell with vacuum) on 16 vCPUs, summing to 34 min.", "r²SCAN single point, 6 runs: from 13 s (10 atoms, 120 k-points) to 62 s (40 atoms, 4 k-points, cell with vacuum) on 4 vCPUs, summing to 3.0 min.", "r²SCAN relaxation in a fixed cell, 2 runs (6 k-points, cell with vacuum): 18 s (40 atoms, 7 steps) and 35 s (60 atoms, 9 steps) on 16 vCPUs (AMD EPYC).", "r²SCAN single point with band energies (60 atoms, 12 k-points, bands at 20 k-points, cell with vacuum): 53 s on 16 vCPUs (AMD EPYC).", "r²SCAN single point with band energies, 2 runs (10 atoms, bands at 1 k-point): 5 s (4×4×4 k-mesh) and 12 s (81 k-points) on 4 vCPUs.", "HSE06 single point with band energies (10 atoms, 81 k-points, bands at 4 k-points): 24 s on 16 vCPUs (AMD EPYC).", "HSE06 single point (40 atoms, 4 k-points, cell with vacuum): 41 s on 16 vCPUs (AMD EPYC).", "Together these used 17 vCPU-hours.", "These runs were for 7 cuts of its faces together."]}}